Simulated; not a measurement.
{"formula": "Zr2Al", "space_group": "Cmcm", "property": "Bader charges", "method": {"name": "r²SCAN, with Bader's analysis of the density", "program": "our DFT code", "known_error": "In our tests on over 100 crystals, our DFT code's and VASP's mean charges of an element differed by 0.01 e in the median, and by about 0.3 e at most, in perchlorates, where our DFT code's match a calculation with all the electrons."}, "notes": ["Sites are numbered by element in the order of the structure's list, and are given only where an element's atoms differ by 0.05 e or more.", "A Bader charge is not an oxidation state: in a salt it's usually smaller, and in an alloy it also counts how the atoms share the space.", "Our own script averages the atoms' charges, and gives any maximum of the density on a bond between two like atoms of a non-metal or metalloid to those atoms.", "Electrons between the atoms, as in an electride, count as an atom's unless the density has a maximum there."], "caution": "The crystal's structure or ground state is in some doubt; see the notes after the results.", "values": {"mean_charges_e": {"Zr": 0.53, "Al": -1.07}, "charges_of_unlike_sites_e": {"Zr1": 0.6, "Zr2": 0.46}, "mean_basin_volumes_Å3": {"Zr": 19.4, "Al": 23.2}}, "structure": {"cell": {"a": 4.098, "b": 13.811, "c": 4.382}, "sites": [["Zr", "4c", 0, 0.0781, 0.25], ["Zr", "4c", 0, 0.7564, 0.25], ["Al", "4c", 0, 0.4132, 0.25]], "relaxed_in": "r²SCAN", "starting_structure": "a calculated one from the Alexandria database"}, "ground_state": {"method": "r²SCAN", "program": "our DFT code", "energy_above_hull_meV_per_atom": 63, "magnetic_order": "none"}, "notes_on_the_results": {"notes": ["The remaining notes are on the crystal's structure and ground state.", "Another structure of this formula, one from the Materials Project in space group P6_3/mmc, lies 52 meV per atom below the crystal."]}, "run_times": {"this_property": ["Our DFT code, r²SCAN single point with Bader charges (6 atoms, 672 k-points): 35 s on 4 vCPUs (Intel Xeon)."]}}